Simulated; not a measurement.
{"material": "amorphous SiO₂/largely crystalline HfO₂ with an oxide layer of 50% Ce and 50% Ti", "family": "dipole layers between amorphous silica and largely crystalline hafnia", "design": {"dopant": "Ti", "codopant": "Ce", "share": 50}, "added_cations_1e14_per_cm2": {"Ce": 3.63, "Ti": 3.63}, "method": "Learned potentials made this structure. NEP89 quenched the two films, and PET-MAD relaxed them, and then, with every mass set to 25 u, melted the middle of the stack at 5000 K, held it at 3200 K for 4.5 ps, cooled it to 1400 K in 9 ps and then to 100 K, and relaxed it. r²SCAN at 500 eV (PAW, Γ point, dipole correction) then relaxed it for up to 12 steps, towards 0.12 eV/Å. Atoms tagged 0 stayed where the potentials put them, and those tagged 2 moved as one body. The undoped stacks' and crystalline oxides' values were calculated beforehand in the DFT code, with the same PAW files. A threshold shift is the vacuum step of a blank, which is the same stack with a layer of HfO₂, less this stack's.", "check_against_measurements": "This method missed its check: for six elements, differences between mean shifts were 0.32 V off, where 0.25 was allowed and predicting no change gives 0.44. That supports a large change's direction, and not its size. The other quantities are unchecked. No measured shift was compared for Ce. Measured with Ti alone, in other stacks: about +0.25 V for 1 nm of its oxide (Maeng et al., Applied Physics Letters 96, 082905, 2010).", "limits": "There is no silicon channel, gate metal or fixed charge, and the layer was put at the interface by hand. The potentials have no explicit long-range electrostatics. PET-MAD's energies favour large dipoles more than r²SCAN's do, so it probably exaggerates differences between layers. The slab's free faces can set its gap. The melt's height is fixed by an assumed volume for each oxide, which the added thickness mostly repeats.", "note": "This is one small glass. Its step scatters from glass to glass by 0.6 to 1.2 V, depending on the layer, so only the mean of many is a prediction. A state's shares are as the DFT code divides it among the atoms, and another division would give other shares.", "zero_of_the_shifts": "The blank only adds HfO₂ to HfO₂, which should shift nothing, yet its vacuum step lies 0.26 ± 0.05 V from that of the stack with no layer, for an unknown cause. So the zero of these shifts is unsure by about that much, and those from the blank were mostly more negative than the measured ones.", "threshold_shift_of_all_cells_V": {"mean": -0.348, "standard_error": 0.055, "cells": 124, "mean_from_the_stack_with_no_layer": -0.085}, "r2SCAN": {"vacuum_step_hafnia_less_silica_eV": -1.135, "slab_gap_eV": 1.516, "highest_filled_state_shares": {"Si": 0.01, "O": 0.89, "Hf": 0.02, "Ti": 0.01, "Ce": 0.07}, "lowest_empty_state_shares": {"Si": 0.0, "O": 0.04, "Hf": 0.0, "Ti": 0.0, "Ce": 0.96}, "threshold_shift_V": -0.491, "largest_force_left_eV_per_angstrom": 0.084, "dopants": {"Ce": {"effective_coordination_number": 5.4, "oxygen_bond_angstrom": 2.249, "share_of_its_oxygens_on_Si": 0.35, "share_of_its_oxygens_on_Hf": 0.5}, "Ti": {"effective_coordination_number": 4.32, "oxygen_bond_angstrom": 1.869, "share_of_its_oxygens_on_Si": 0.53, "share_of_its_oxygens_on_Hf": 0.18}}, "Si_O_Si_bridges": 40, "oxygens_on_one_Si": 16, "O_O_bonds": 0}, "structure_from_the_learned_potentials": {"cell_angstrom": [10.5, 10.5, 29.0], "elements": "Si Si O O Si O O Si O Si Si Si O O O O Si Si O O O O Si O O O O O Si O Si O O O O O Si O Si O Si O O O O O O O O O Si O Si Si Si Si O Si O O O O O Si Si O O O O O O Si O O O O O O Hf O O O O O Hf O O Hf O Hf O O Hf O O O Hf Hf O Hf Hf O O Hf O O O O Hf Hf O Hf Hf Hf O O O O Hf O O O O O O O Hf O Hf Hf O O Hf O O O O Hf Hf Hf O Hf O O O O O Ti O Ce Ce Ti O O O Ce O O O Ce Ti O O O O Ti O O", "tags": "100111101110010111010010101001011010100111000111111010001110000100111010112212212112222221111121121222211212222121211112221111112122212121211122111111111111111111111111", "positions_angstrom": [[10.103, 0.093, 16.512], [10.06, 7.42, 6.176], [2.42, 7.739, 7.314], [3.752, 8.076, 9.652], [4.609, 9.994, 15.381], [0.686, 3.45, 9.382], [6.474, 5.73, 10.065], [6.4, 3.985, 6.722], [5.207, 0.017, 10.208], [3.792, 1.637, 13.489], [8.385, 1.66, 11.982], [7.18, 6.887, 5.869], [9.618, 8.591, 7.228], [0.406, 1.424, 16.973], [2.889, 2.609, 8.238], [0.738, 9.407, 9.876], [10.179, 3.799, 10.595], [7.462, 4.525, 9.494], [6.654, 5.325, 5.78], [0.206, 4.845, 11.745], [2.307, 5.9, 5.518], [6.117, 7.909, 5.139], [5.481, 4.51, 10.748], [0.992, 3.598, 6.712], [4.129, 4.309, 9.89], [8.722, 7.001, 5.31], [10.032, 7.547, 11.801], [6.251, 1.048, 8.286], [8.091, 9.01, 7.592], [5.419, 4.908, 12.269], [3.432, 8.661, 8.164], [2.46, 0.922, 10.257], [4.589, 0.339, 13.989], [0.709, 1.144, 8.16], [6.574, 3.365, 10.264], [4.889, 4.062, 7.292], [9.887, 6.064, 12.542], [2.571, 5.163, 7.993], [4.986, 8.916, 5.764], [1.976, 7.653, 11.487], [1.577, 0.124, 9.143], [0.714, 9.872, 12.412], [0.806, 8.001, 5.272], [0.138, 6.085, 6.937], [6.625, 2.439, 6.141], [6.309, 1.97, 15.799], [7.593, 0.891, 10.798], [7.774, 2.734, 18.166], [9.675, 2.408, 11.27], [8.976, 4.649, 9.932], [3.494, 8.152, 11.255], [2.778, 10.134, 8.157], [0.688, 8.644, 11.38], [1.266, 2.675, 8.047], [3.678, 4.028, 8.358], [6.469, 0.862, 6.661], [4.459, 7.328, 12.261], [3.873, 0.518, 10.972], [7.587, 2.665, 12.949], [7.447, 4.266, 7.921], [7.717, 10.283, 6.605], [4.834, 8.659, 7.37], [3.55, 8.438, 5.077], [6.703, 0.242, 9.622], [1.484, 5.181, 6.767], [7.299, 7.582, 7.355], [4.067, 2.993, 14.325], [7.63, 9.49, 9.085], [8.968, 0.555, 13.086], [5.354, 0.035, 5.736], [3.5, 9.675, 11.787], [2.321, 7.546, 5.699], [10.395, 2.432, 14.291], [5.106, 7.824, 20.25], [3.674, 4.339, 23.872], [6.119, 7.834, 23.919], [5.752, 4.497, 16.409], [6.439, 6.082, 22.107], [7.556, 0.834, 22.387], [2.583, 4.419, 20.191], [3.718, 6.078, 21.911], [5.88, 6.573, 14.333], [2.47, 9.531, 18.36], [8.973, 9.581, 21.91], [7.556, 4.333, 22.393], [8.927, 7.834, 23.868], [3.673, 0.834, 23.862], [2.308, 7.831, 22.389], [6.114, 0.829, 23.912], [1.542, 4.411, 18.086], [7.859, 0.829, 20.259], [5.059, 2.717, 18.035], [9.066, 9.645, 19.761], [7.855, 7.769, 20.278], [8.921, 0.836, 23.864], [2.939, 3.834, 16.502], [1.299, 7.858, 18.594], [10.221, 6.081, 23.496], [10.292, 0.921, 19.721], [2.308, 4.333, 22.393], [4.972, 9.579, 23.491], [6.438, 2.584, 22.105], [1.193, 9.582, 22.109], [9.588, 5.991, 15.945], [10.444, 6.446, 17.849], [6.118, 4.329, 23.923], [0.242, 10.068, 15.099], [8.966, 2.587, 21.911], [4.97, 6.08, 23.499], [2.304, 0.834, 22.392], [3.717, 2.59, 21.913], [9.21, 6.043, 19.661], [7.559, 7.831, 22.393], [3.932, 2.575, 19.804], [1.188, 6.081, 22.102], [0.526, 4.486, 16.32], [10.306, 4.18, 19.287], [7.835, 6.088, 18.209], [8.949, 2.598, 19.764], [8.925, 4.339, 23.869], [3.72, 9.579, 21.907], [1.187, 2.582, 22.102], [2.602, 0.776, 20.315], [2.544, 7.792, 20.245], [4.214, 0.556, 16.54], [10.332, 7.91, 19.937], [1.419, 0.758, 18.589], [5.291, 6.181, 18.314], [10.22, 9.581, 23.498], [3.923, 6.061, 19.823], [0.869, 7.829, 23.919], [0.864, 0.834, 23.92], [4.97, 2.582, 23.498], [8.321, 4.589, 15.669], [0.868, 4.33, 23.919], [7.877, 4.384, 20.232], [3.677, 7.832, 23.861], [3.994, 9.562, 19.799], [10.218, 2.582, 23.496], [6.479, 7.768, 18.747], [5.127, 4.29, 19.968], [6.43, 4.405, 18.363], [6.444, 9.58, 22.099], [8.967, 6.084, 21.91], [3.798, 8.586, 15.103], [2.92, 5.781, 14.378], [8.778, 7.764, 15.491], [4.133, 7.041, 14.151], [4.204, 1.782, 11.924], [1.801, 3.939, 14.654], [7.892, 9.173, 14.329], [6.559, 6.463, 12.643], [10.479, 5.931, 14.069], [8.278, 5.792, 12.623], [7.746, 9.404, 18.314], [6.308, 0.642, 17.706], [7.077, 8.244, 12.644], [10.442, 9.566, 17.806], [8.56, 0.43, 16.154], [8.221, 2.618, 15.021], [0.428, 0.699, 13.66], [2.503, 6.198, 18.253], [2.304, 2.548, 18.54], [5.046, 0.816, 19.717], [6.182, 9.59, 15.621], [4.752, 3.113, 16.158], [2.162, 1.52, 13.63], [5.203, 9.218, 18.172]]}, "structure_after_r2SCAN": {"cell_angstrom": [10.5, 10.5, 29.0], "elements": "Si Si O O Si O O Si O Si Si Si O O O O Si Si O O O O Si O O O O O Si O Si O O O O O Si O Si O Si O O O O O O O O O Si O Si Si Si Si O Si O O O O O Si Si O O O O O O Si O O O O O O Hf O O O O O Hf O O Hf O Hf O O Hf O O O Hf Hf O Hf Hf O O Hf O O O O Hf Hf O Hf Hf Hf O O O O Hf O O O O O O O Hf O Hf Hf O O Hf O O O O Hf Hf Hf O Hf O O O O O Ti O Ce Ce Ti O O O Ce O O O Ce Ti O O O O Ti O O", "tags": "100111101110010111010010101001011010100111000111111010001110000100111010112212212112222221111121121222211212222121211112221111112122212121211122111111111111111111111111", "positions_angstrom": [[10.155, 0.222, 16.34], [10.06, 7.42, 6.176], [2.42, 7.739, 7.314], [3.719, 8.054, 9.65], [4.573, 10.148, 15.323], [0.678, 3.473, 9.369], [6.432, 5.806, 9.95], [6.4, 3.985, 6.722], [5.135, -0.065, 10.12], [3.734, 1.704, 13.326], [8.266, 1.765, 11.896], [7.18, 6.887, 5.869], [9.618, 8.591, 7.228], [0.491, 1.546, 16.753], [2.889, 2.609, 8.238], [0.717, 9.355, 9.782], [10.135, 3.876, 10.53], [7.476, 4.625, 9.466], [6.654, 5.325, 5.78], [0.163, 4.856, 11.738], [2.307, 5.9, 5.518], [6.117, 7.909, 5.139], [5.504, 4.593, 10.708], [0.992, 3.598, 6.712], [4.145, 4.307, 9.884], [8.722, 7.001, 5.31], [9.971, 7.538, 11.695], [6.251, 1.048, 8.286], [8.091, 9.01, 7.592], [5.419, 5.029, 12.218], [3.432, 8.661, 8.164], [2.391, 0.925, 10.233], [4.487, 0.409, 13.887], [0.709, 1.144, 8.16], [6.645, 3.465, 10.296], [4.889, 4.062, 7.292], [9.827, 6.097, 12.499], [2.571, 5.163, 7.993], [4.986, 8.916, 5.764], [1.928, 7.67, 11.492], [1.55, 0.104, 9.111], [0.578, 9.906, 12.269], [0.806, 8.001, 5.272], [0.138, 6.085, 6.937], [6.625, 2.439, 6.141], [6.326, 2.032, 15.608], [7.455, 0.906, 10.8], [7.872, 2.824, 17.924], [9.531, 2.493, 11.135], [9.0, 4.812, 9.862], [3.442, 8.175, 11.248], [2.778, 10.134, 8.157], [0.628, 8.632, 11.296], [1.266, 2.675, 8.047], [3.678, 4.028, 8.358], [6.469, 0.862, 6.661], [4.425, 7.418, 12.289], [3.829, 0.509, 10.887], [7.485, 2.758, 12.88], [7.447, 4.266, 7.921], [7.717, 10.283, 6.605], [4.834, 8.659, 7.37], [3.55, 8.438, 5.077], [6.649, 0.204, 9.605], [1.484, 5.181, 6.767], [7.299, 7.582, 7.355], [4.0, 3.063, 14.145], [7.625, 9.488, 9.085], [8.901, 0.678, 12.986], [5.354, 0.035, 5.736], [3.422, 9.707, 11.746], [2.321, 7.546, 5.699], [10.371, 2.552, 14.089], [5.25, 7.919, 20.014], [3.829, 4.44, 23.648], [6.274, 7.934, 23.695], [5.722, 4.531, 16.16], [6.594, 6.182, 21.883], [7.711, 0.934, 22.163], [2.718, 4.528, 19.976], [3.873, 6.179, 21.687], [5.853, 6.714, 14.356], [2.569, 9.626, 18.148], [9.128, 9.682, 21.686], [7.712, 4.433, 22.169], [9.082, 7.934, 23.644], [3.828, 0.935, 23.638], [2.463, 7.931, 22.165], [6.269, 0.93, 23.688], [1.636, 4.524, 17.9], [7.98, 0.935, 20.014], [5.156, 2.818, 17.843], [9.205, 9.756, 19.542], [7.985, 7.838, 20.036], [9.076, 0.936, 23.64], [2.92, 3.91, 16.303], [1.432, 7.958, 18.417], [10.376, 6.182, 23.272], [10.42, 1.041, 19.49], [2.463, 4.433, 22.169], [5.128, 9.68, 23.267], [6.593, 2.684, 21.881], [1.348, 9.683, 21.885], [9.535, 6.11, 15.922], [10.567, 6.542, 17.717], [6.273, 4.429, 23.699], [0.227, 10.187, 14.904], [9.122, 2.687, 21.687], [5.125, 6.18, 23.275], [2.459, 0.934, 22.168], [3.872, 2.69, 21.688], [9.319, 6.155, 19.468], [7.714, 7.932, 22.169], [4.039, 2.684, 19.593], [1.344, 6.181, 21.878], [0.507, 4.58, 16.176], [10.413, 4.265, 19.093], [7.997, 6.192, 17.928], [9.06, 2.712, 19.543], [9.08, 4.44, 23.645], [3.876, 9.68, 21.682], [1.342, 2.682, 21.878], [2.73, 0.867, 20.082], [2.692, 7.896, 20.029], [4.179, 0.764, 16.431], [10.474, 8.037, 19.757], [1.546, 0.871, 18.354], [5.428, 6.288, 18.062], [10.375, 9.681, 23.274], [4.071, 6.162, 19.597], [1.024, 7.93, 23.695], [1.019, 0.934, 23.696], [5.125, 2.682, 23.274], [8.277, 4.709, 15.626], [1.023, 4.43, 23.695], [7.991, 4.496, 19.996], [3.832, 7.933, 23.637], [4.11, 9.66, 19.578], [10.374, 2.683, 23.272], [6.601, 7.878, 18.507], [5.257, 4.406, 19.722], [6.519, 4.503, 18.078], [6.599, 9.681, 21.875], [9.122, 6.184, 21.686], [3.75, 8.732, 15.133], [2.869, 5.944, 14.346], [8.767, 7.884, 15.392], [4.092, 7.189, 14.175], [4.222, 1.797, 11.78], [1.718, 4.061, 14.486], [7.89, 9.322, 14.232], [6.524, 6.548, 12.682], [10.429, 6.024, 14.017], [8.226, 5.814, 12.596], [7.86, 9.513, 18.114], [6.438, 0.774, 17.57], [7.088, 8.316, 12.589], [10.525, 9.682, 17.602], [8.6, 0.566, 16.038], [8.223, 2.75, 14.915], [0.383, 0.805, 13.459], [2.629, 6.297, 18.049], [2.397, 2.663, 18.361], [5.171, 0.918, 19.517], [6.163, 9.757, 15.482], [4.729, 3.131, 15.967], [2.105, 1.59, 13.39], [5.308, 9.332, 17.956]]}, "run_times": ["melt and quench of 2 cells with the learned potential PET-MAD, 64 runs (168 atoms): 2,435 to 5,540 s each on 4 vCPUs (AMD EPYC, Intel Xeon).", "r²SCAN relaxation, 128 runs (168 atoms): 388 to 6,854 s each on 16 vCPUs (AMD EPYC, Intel Xeon).", "HSE06 single point, 3 runs (168 atoms): 588 to 840 s each on 16 vCPUs (AMD EPYC)."]}